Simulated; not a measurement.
{"formula": "LaAg3Ga3", "space_group": "P2_1/m", "property": "electric field gradients and quadrupole couplings", "method": {"name": "r²SCAN", "program": "dft", "known_error": "In our tests on 74 crystals, 83 quadrupole couplings of various elements lay typically 10% from the measured ones, and within 25% four times in five, though small ones can be far off."}, "notes": ["The gradients are for atoms at rest. Vzz is the tensor's principal value of largest size. A coupling is the size of eQVzz/h, for the isotope's tabulated quadrupole moment Q (Stone, IAEA, INDC(NDS)-0833, 2021). A site's number counts its element's sites in the structure's order."], "caution": "Some of these results are doubtful; see the notes after them.", "values": {"sites": {"La": {"Vzz_1e21_V_per_m2": 3.62, "asymmetry": 0.71, "isotope": "139La", "quadrupole_coupling_size_MHz": 18.0, "highest_NQR_line_MHz": 3.66}, "Ag1": {"Vzz_1e21_V_per_m2": 6.59, "asymmetry": 0.17}, "Ag2": {"Vzz_1e21_V_per_m2": -3.61, "asymmetry": 0.89}, "Ag3": {"Vzz_1e21_V_per_m2": 1.98, "asymmetry": 0.74}, "Ga1": {"Vzz_1e21_V_per_m2": -5.07, "asymmetry": 0.12, "Vzz_axis": "at 60° to its shortest bond (to Ga)", "isotope": "69Ga", "quadrupole_coupling_size_MHz": 21.0, "highest_NQR_line_MHz": 10.5}, "Ga2": {"Vzz_1e21_V_per_m2": 8.64, "asymmetry": 0.14, "Vzz_axis": "at 89° to its shortest bond (to Ag)", "isotope": "69Ga", "quadrupole_coupling_size_MHz": 35.7, "highest_NQR_line_MHz": 17.9}, "Ga3": {"Vzz_1e21_V_per_m2": -1.28, "asymmetry": 0.29, "Vzz_axis": "at 90° to its shortest bond (to Ga)", "isotope": "69Ga", "quadrupole_coupling_size_MHz": 5.3, "highest_NQR_line_MHz": 2.69}}}, "structure": {"cell": {"a": 7.095, "b": 4.421, "c": 9.488, "beta": 110.48}, "sites": [["La", "2e", 0.1144, 0.25, 0.2482], ["Ag", "2e", 0.2423, 0.25, 0.9283], ["Ag", "2e", 0.4985, 0.25, 0.6179], ["Ag", "2e", 0.5896, 0.25, 0.184], ["Ga", "2e", 0.1356, 0.25, 0.6353], ["Ga", "2e", 0.6979, 0.25, 0.9183], ["Ga", "2e", 0.7574, 0.25, 0.4801]], "relaxed_in": "r²SCAN", "starting_structure": "a calculated one from the Alexandria database"}, "ground_state": {"method": "r²SCAN", "program": "dft", "energy_above_hull_meV_per_atom": 83, "magnetic_order": "none"}, "notes_on_the_results": {"notes": ["By Löwdin's projections, Ga1's p orbital along the axis of Vzz holds 0.85 electrons, and the two across it 0.74 each on average; Ga2's p orbital along the axis of Vzz holds 0.73 electrons, and the two across it 0.92 each on average; Ga3's p orbital along the axis of Vzz holds 0.85 electrons, and the two across it 0.81 each on average. These counts move charge from anions to cations, so they compare only between sites with like neighbours, and to about 0.03 electron. In our tests an imbalance of under 0.2 electron followed the gradient poorly.", "At La, Ag1, Ag2 and Ag3, a coarser mesh of k-points may change the gradient by up to a quarter, or by 0.04 × 10²¹ V/m² where it is small.", "Where the asymmetry is near 1, Vzz's sign and axis say little."]}, "run_times": {"this_property": ["r²SCAN single point with electric field gradients, 2 runs (14 atoms): 19 s (320 k-points) and 50 s (700 k-points) on 16 vCPUs (Intel Xeon).", "r²SCAN single point (14 atoms, 320 k-points): 33 s on 16 vCPUs (Intel Xeon).", "Together these used 27 vCPU-minutes."]}}